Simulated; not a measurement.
{"formula": "NiPd3", "space_group": "P4/mmm", "property": "relaxed structure and formation energy", "method": {"name": "r²SCAN", "program": "dft", "known_error": "On magnetic metals in our tests, it missed measured formation enthalpies by 0.08 eV per atom and volumes by 2% on average. Its competing phases and elements may have used one too. Put on one zero, their energies agreed within 0.13 meV per atom in nine of ten, but about one magnetic run in fifty ended in another state."}, "notes": ["A learned potential took the relaxation's first steps, and DFT finished it. No distortion of lower symmetry was looked for, except any that an order of spins or orbitals brings, so the crystal may be unstable against one.", "The hull is built from a list of measured and predicted phases of these elements, in the same method. Most of those were relaxed by a learned potential and then loosely by DFT, which in a few left the potential's cell as it was.", "In our tests the cohesive energies of 22 transition metals missed by 0.4 eV per atom on average, and a compound carries its elements' errors in proportion.", "The states at the Fermi level are averaged over about 0.1 eV.", "A label such as Pd1 counts that element's sites, in the structure's order.", "The formation energy is relative to ferromagnetic fcc Ni and fcc Pd (ferromagnetic in r²SCAN, unlike the real metal; the moments lower it by about 10 meV per atom).", "r²SCAN can give a metal moments that are too large, or that the real one lacks, and can choose the wrong order."], "structure": {"cell": {"a": 2.747, "c": 7.396}, "sites": [["Ni", "1a", 0, 0, 0], ["Pd", "1b", 0, 0, 0.5], ["Pd", "2h", 0.5, 0.5, 0.2277]], "relaxed_in": "r²SCAN", "before_relaxation": {"source": "a guess, made by putting other elements into another crystal's structure, and relaxing or resizing it with learned potentials", "space_group": "P4/mmm", "cell": {"a": 2.75, "c": 7.396}, "sites": [["Ni", "1a", 0, 0, 0], ["Pd", "1b", 0, 0, 0.5], ["Pd", "2h", 0.5, 0.5, 0.2293]]}}, "values": {"formation_energy_eV_per_atom": -0.023, "energy_above_hull_meV_per_atom": 0, "cohesive_energy_eV_per_atom": 4.26, "band_gap_eV": 0.0, "states_at_fermi_level_per_eV_per_atom": 0.75, "unenhanced_sommerfeld_coefficient_mJ_per_K2_per_mol_of_atoms": 1.77, "density_g_per_cm3": 11.24, "volume_Å3_per_atom": 13.95, "magnetic_order": "ferromagnetic", "kind_of_order_is_decided_in_this_method": true, "net_moment_μB_per_formula_unit": 1.93, "dimensions_of_bonding": 3, "is_polar": false, "nearest_neighbours_Å": {"Ni–Pd": 2.57, "Pd–Pd": 2.75}, "neighbours": {"Ni": "8 Pd at 2.57 Å and 4 Ni at 2.75 Å [cuboctahedron]", "Pd1": "12 Pd (4 at 2.75 and 8 at 2.80 Å) [cuboctahedron]", "Pd2": "4 Ni at 2.57 Å and 8 Pd (4 at 2.75 and 4 at 2.80 Å) [cuboctahedron]"}, "lowest_mixture_of_other_formulas": [{"formula": "Ni2Pd5", "space_group": "I4/mmm", "share_of_atoms": 0.583, "formation_energy_eV_per_atom": -0.02, "structure_is_from": "our own calculations"}, {"formula": "NiPd4", "space_group": "I4/mmm", "share_of_atoms": 0.417, "formation_energy_eV_per_atom": -0.016, "structure_is_from": "Alexandria"}], "energy_above_that_mixture_meV_per_atom": -4}, "notes_on_the_results": {"notes": ["Another structure of this formula, one built by analogy with a form of MnPd₃, in space group I4/mmm, lies 49 meV per atom above the crystal.", "The relaxed crystal is itself among the listed phases, one built by analogy with a form of NiPdPt₂."]}, "run_times": {"relaxation_and_ground_state": ["The learned potential PET-OMat, first guess at the structure, which DFT may not use (4 atoms): 7 s on 4 vCPUs (AMD EPYC).", "r²SCAN single point, 14 runs: from 5 s (4 atoms, 144 k-points, spin-polarised) to 24 s (16 atoms, 162 k-points, spin-polarised, light settings) on 4 vCPUs (AMD EPYC), summing to 2.6 min.", "r²SCAN single point, 5 runs (spin-polarised): from 13 s (16 atoms, 192 k-points, light settings) to 44 s (16 atoms, 1,156 k-points) on 16 vCPUs (AMD EPYC), summing to 1.8 min.", "r²SCAN relaxation (4 atoms, 726 k-points, spin-polarised, 5 steps): 12 s on 4 vCPUs (AMD EPYC).", "r²SCAN relaxation, 2 runs (4 atoms, spin-polarised, 5 steps): 17 s (4,624 k-points) and 20 s (3,888 k-points) on 16 vCPUs (AMD EPYC).", "r²SCAN single point (4 atoms, 588 k-points, spin-polarised, light settings): 10 s on 4 vCPUs (AMD EPYC).", "r²SCAN single point (8 atoms, 784 k-points, spin-polarised): 57 s on 16 vCPUs (AMD EPYC).", "r²SCAN single point with band energies (4 atoms, 4,624 k-points, bands at 333 k-points, spin-polarised): 15 s on 16 vCPUs (AMD EPYC).", "Together these used 71 vCPU-minutes."]}}